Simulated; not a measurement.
{"reaction": "WF6 + SiH4 → WHF5 + SiH3F", "what": "Exchange of F in tungsten hexafluoride with SiH4, giving the hydride and SiH3–F, in the gas", "about": "Each species is calculated as one uncharged molecule in vacuum, in its lowest form found, whatever its form in a real solid, liquid or vapour. Molecules are chosen to fill series, and some have never been made.", "series": ["Exchange of F in MF6 with SiH4, giving the hydride and SiH3–F, in the gas", "Exchange of X in WX6 with SiH4, giving the hydride and SiH3–X, in the gas", "Exchange of F in WF6 with a co-reactant, in the gas"], "method": {"program": "The DFT code, in Gaussian basis sets, with all electrons and scalar relativity (X2C).", "structures": "Shapes, conformers and spins were searched with the learned potential OrbMol-v2. The lowest few of each spin were then relaxed in PBE0-D3(BJ), which also gave the harmonic vibrations. That used x2c-TZVPPall on C and H, and the energies' basis on other atoms.", "energies": "Single points on those structures, each with a search for lower electronic states, in x2c-TZVPPall (quadruple zeta from K on) with added diffuse functions, and with no counterpoise correction. Open shells are unrestricted, and so is a singlet where that lowers it. Each species has the spin that is lowest in ωB97M-V, which is the main method. ωB97M(2) is a double hybrid.", "CCSD(T)": "On restricted Hartree–Fock orbitals, in x2c-TZVPPall, plus MP2's change on going to x2c-QZVPPall with added diffuse functions. Hf to Hg instead have cc-pwCVTZ-PP and cc-pwCVQZ-PP, with core potentials. The valence is correlated, with any shells just under it, and the rest is frozen. It isn't extrapolated to a complete basis.", "thermal_terms": "An ideal gas at 1 bar, of rigid rotors with PBE0-D3(BJ)'s unscaled harmonic vibrations. The entropy of modes under about 100 cm⁻¹ is damped by Grimme's formula. Only one conformer counts, so entropies and free energies of floppy molecules are rough. All the methods share these terms, and the spin–orbit shift.", "charges_and_bond_orders": "Intrinsic charges and spin populations come from the DFT code's own form of intrinsic atomic orbitals, and bond orders are Wiberg–Mayer indices in similar orbitals.", "spin_orbit_coupling": "Its shift is that of self-consistent two-component PBE0, in a triple-zeta basis with spin–orbit core potentials on heavy atoms. A light degenerate radical has its first-order lowering instead, and a free F, Cl or Br atom has its hydride's shift plus that lowering (an atom's from the DFT code's built-in PBE atom)."}, "check_against_measurements": "This reaction counts as unchecked, as the check had too few cases like it. On 30 measured exchange enthalpies (nearly all the mean, per ligand, of replacing all of a centre's halides, methyls or hydrides with HF or water), ωB97M-V is off by a mean of 5 kJ/mol (11%), and passes the marks that were set beforehand.", "check_of_the_search": "Of 139 random reactions that were searched again, with 2.5 times the effort and other random starts, 0 of 263 species and 2 of 32 saddles came out over 4 kJ/mol lower. The largest fall in a barrier was 41 kJ/mol (13%). The reaction enthalpies moved by a mean of 0.1 kJ/mol (0.04%). That leaves out 1 whose repeat hadn't ended.", "products_less_reactants": {"enthalpy_at_298_K_kJ_per_mol": {"ωB97M-V": 42.2, "PBE0-D3(BJ)": 45.6, "r²SCAN-D4": 57.3, "ωB97M(2)": 48.4, "CCSD(T)": 48.0}, "agreement": "The 5 values agree on its sign. They span 15 kJ/mol, or 36% of ωB97M-V's.", "its_parts_kJ_per_mol": {"ωB97M-V electronic energy": 39.9, "spin–orbit shift": -1.8, "PBE0-D3(BJ) zero-point energy": 6.7, "heating to 298 K": -2.5}, "PBE0-D3(BJ)_entropy_at_298_K_J_per_mol_K": 38, "ωB97M-V_Gibbs_energy_at_1_bar_kJ_per_mol": {"298 K": 31, "500 K": 24, "700 K": 18}, "D3(BJ)_dispersion's_part_of_PBE0's_value_kJ_per_mol": 0.4}, "barrier": {"path": "One step, in the reactant's spin, in which one molecule of silane passes a hydrogen to the centre and takes the ligand, through a four-membered ring. No other mechanism was searched, and one may be faster.", "search": "It's the lowest found in 16 tries with the learned potential OrbMol-v2, refined in PBE0-D3(BJ). It was followed downhill to both sides in PBE0-D3(BJ) too.", "check_against_measurements": "This kind of step is unchecked, as the check had no such case. A check on 9 measured activation energies (of β-hydride elimination from alkyls of B, Al and Ga, and of the decay of SiH4, Si2H6 and GeH4) missed its marks, as only 5 gave a saddle in PBE0. With ωB97M-V added for such saddles, 9 of the same cases give one, and ωB97M-V is off by a mean of 10 kJ/mol (6.3%), and most on Si2H6, whose saddle lies under its products. Its changes between like molecules are 83% off, and too few are clear for a verdict.", "from_the_separate_reactants_to_the_saddle_without_tunnelling": {"enthalpy_at_298_K_kJ_per_mol": {"ωB97M-V": 109.2, "PBE0-D3(BJ)": 106.4, "r²SCAN-D4": 105.0, "ωB97M(2)": 112.0, "CCSD(T)": 117.9}, "agreement": "The 5 values agree on its sign. They span 13 kJ/mol, or 12% of ωB97M-V's.", "its_parts_kJ_per_mol": {"ωB97M-V electronic energy": 104.0, "spin–orbit shift": -0.5, "PBE0-D3(BJ) zero-point energy": 9.6, "heating to 298 K": -3.9}, "PBE0-D3(BJ)_entropy_at_298_K_J_per_mol_K": -125, "ωB97M-V_Gibbs_energy_at_1_bar_kJ_per_mol": {"298 K": 147, "500 K": 174, "700 K": 202}, "D3(BJ)_dispersion's_part_of_PBE0's_value_kJ_per_mol": -9.7}, "saddle_in_PBE0-D3(BJ)": {"imaginary_wavenumber_cm⁻¹": 174, "breaking": [{"bond": "Si–H", "length_Å": 1.682, "order": 0.41}, {"bond": "W–F", "length_Å": 2.085, "order": 0.39}], "forming": [{"bond": "W–H", "length_Å": 1.825, "order": 0.43}, {"bond": "F–Si", "length_Å": 1.866, "order": 0.3}], "moving_hydrogen's_intrinsic_charge_e": -0.17, "centre's_intrinsic_charge_e": 2.34, "atoms_Å": "W 0.000 0.000 0.000; F -1.391 -1.083 0.523; F 0.302 -1.546 -0.985; F 0.869 1.895 -0.047; F -0.468 0.831 1.575; F 1.583 -0.424 0.817; F -1.139 0.856 -1.150; Si 1.886 1.792 -1.608; H 1.091 0.321 -1.427; H 3.122 1.937 -0.818; H 1.202 3.007 -2.092; H 2.296 1.071 -2.857"}}, "rates": {"method": "Transition-state theory for this one path, with no tunnelling or recrossing, for a free precursor molecule in 100 Pa of the co-reactant. It's capped where the step or its reverse would outrun the collisions of hard spheres 5 Å across. It's the forward rate alone, in the high-pressure limit, so a small molecule at a reactor's pressure can be far slower, and a surface far faster. The rates aren't checked against measurements, and an error of 10 kJ/mol changes one 8-fold at 300 °C. The methods share their entropies, whose error can be tenfold too, and isn't in the spread.", "200 °C": {"log10_of_the_rate_per_s": {"ωB97M-V": -8.8, "PBE0-D3(BJ)": -8.5, "r²SCAN-D4": -8.3, "ωB97M(2)": -9.1, "CCSD(T)": -9.8}, "spread_across_methods_in_powers_of_ten": 1.4, "in_ωB97M-V": {"set_by": "the saddle", "ΔH_kJ_per_mol": 109, "log10_of_the_prefactor_of_exp(−ΔH/RT)_per_s": 3.3}}, "300 °C": {"log10_of_the_rate_per_s": {"ωB97M-V": -6.7, "PBE0-D3(BJ)": -6.4, "r²SCAN-D4": -6.3, "ωB97M(2)": -7.0, "CCSD(T)": -7.5}, "spread_across_methods_in_powers_of_ten": 1.2, "in_ωB97M-V": {"set_by": "the saddle", "ΔH_kJ_per_mol": 110, "log10_of_the_prefactor_of_exp(−ΔH/RT)_per_s": 3.3}}, "400 °C": {"log10_of_the_rate_per_s": {"ωB97M-V": -5.2, "PBE0-D3(BJ)": -5.0, "r²SCAN-D4": -4.9, "ωB97M(2)": -5.4, "CCSD(T)": -5.9}, "spread_across_methods_in_powers_of_ten": 1.0, "in_ωB97M-V": {"set_by": "the saddle", "ΔH_kJ_per_mol": 110, "log10_of_the_prefactor_of_exp(−ΔH/RT)_per_s": 3.3}}}, "species": [{"species": "WF6", "name": "tungsten hexafluoride", "formula": "F6W", "spin": "singlet", "starts_relaxed": {"by the learned potential": 16, "by DFT, until clearly higher": 3}, "in_PBE0-D3(BJ)": {"bonds_to_the_centre": [{"ligand": "F", "count": 6, "distances_Å": {"W–F": 1.831}, "bond_order": 0.82, "relaxed_force_constant_N_per_m": 517, "ligand's_intrinsic_charge_e": -0.41}], "angles_degrees": {"F–W–F": [90, 180]}, "centre's_charge_e": {"intrinsic": 2.49, "Bader": 3.57}, "dipole_moment_D": 0.0, "highest_filled_level_eV": -12.77, "orbital_gap_eV": 8.29, "zero_point_energy_kJ_per_mol": 38.1, "entropy_at_298_K_J_per_mol_K": 353, "strongest_harmonic_infrared_bands_[cm⁻¹,km/mol]": [[246, 103], [716, 837]], "atoms_Å": "W 0.000 0.000 0.000; F -1.248 -1.282 -0.390; F 1.213 -0.853 -1.074; F 1.245 1.285 0.390; F -1.214 0.851 1.075; F 0.573 -0.989 1.431; F -0.570 0.990 -1.431"}}, {"species": "SiH4", "name": "silane", "formula": "H4Si", "smiles": "[SiH4]", "spin": "singlet"}, {"species": "WHF5", "name": "pentafluorohydridotungsten", "formula": "HF5W", "spin": "singlet", "starts_relaxed": {"by the learned potential": 16, "by DFT, until clearly higher": 3}, "in_PBE0-D3(BJ)": {"bonds_to_the_centre": [{"ligand": "H", "count": 1, "distances_Å": {"W–H": 1.683}, "bond_order": 0.82, "relaxed_force_constant_N_per_m": 251, "ligand's_intrinsic_charge_e": -0.11}, {"ligand": "F", "count": 5, "distances_Å": {"W–F": 1.837}, "bond_order": 0.82, "relaxed_force_constant_N_per_m": 461, "ligand's_intrinsic_charge_e": -0.42}], "angles_degrees": {"F–W–F": [80, 83, 85, 92, 131, 142], "F–W–H": [74, 81, 129]}, "centre's_charge_e": {"intrinsic": 2.24, "Bader": 3.22}, "dipole_moment_D": 0.64, "highest_filled_level_eV": -10.31, "orbital_gap_eV": 6.16, "zero_point_energy_kJ_per_mol": 54.7, "entropy_at_298_K_J_per_mol_K": 357, "strongest_harmonic_infrared_bands_[cm⁻¹,km/mol]": [[287, 25], [651, 74], [705, 435], [836, 28], [2090, 62]], "atoms_Å": "W 0.000 0.000 0.000; H 0.936 1.289 -0.543; F 0.668 0.583 1.609; F -0.499 -1.535 -0.888; F -0.997 0.867 -1.277; F -1.553 0.020 0.991; F 1.631 -0.838 -0.108"}}, {"species": "SiH3F", "name": "fluorosilane", "formula": "H3FSi", "spin": "singlet", "starts_relaxed": {"by the learned potential": 16, "by DFT, until clearly higher": 3}, "in_PBE0-D3(BJ)": {"bonds_to_the_centre": [{"ligand": "H", "count": 3, "distances_Å": {"Si–H": 1.481}, "bond_order": 0.93, "relaxed_force_constant_N_per_m": 290, "ligand's_intrinsic_charge_e": -0.15}, {"ligand": "F", "count": 1, "distances_Å": {"Si–F": 1.601}, "bond_order": 0.66, "relaxed_force_constant_N_per_m": 518, "ligand's_intrinsic_charge_e": -0.57}], "angles_degrees": {"F–Si–H": [108], "H–Si–H": [111]}, "centre's_charge_e": {"intrinsic": 1.01, "Bader": 2.88}, "dipole_moment_D": 1.3, "highest_filled_level_eV": -9.79, "orbital_gap_eV": 9.32, "zero_point_energy_kJ_per_mol": 71.4, "entropy_at_298_K_J_per_mol_K": 239, "strongest_harmonic_infrared_bands_[cm⁻¹,km/mol]": [[717, 103], [871, 65], [954, 155], [979, 183], [2250, 287]], "atoms_Å": "Si 0.000 0.000 0.000; H 0.004 1.118 -0.970; H -0.949 0.270 1.104; H 1.362 -0.237 0.529; F -0.480 -1.324 -0.762"}}], "run_times": ["search over shapes, conformers and spins, with the learned potential OrbMol-v2, 4 runs (5 to 7 atoms): 10 to 22 s each on 4 vCPUs (AMD EPYC, Intel Xeon).", "PBE0-D3(BJ) relaxations and vibrations, in the DFT code, 4 runs (5 to 7 atoms): 10 to 402 s each on 4 vCPUs (AMD EPYC).", "single points in four functionals, with PBE0's charges and bond orders, in the DFT code, 4 runs (5 to 7 atoms): 12 to 80 s each on 4 vCPUs (AMD EPYC).", "PBE0 single points without and with spin–orbit coupling, in the DFT code, 5 runs (5 to 12 atoms): 2 to 12 s each on 4 vCPUs (AMD EPYC).", "CCSD(T) in a triple-zeta basis, and MP2 in a quadruple-zeta one, in the DFT code, 3 runs (7 to 12 atoms): 54 to 312 s each on 16 vCPUs (AMD EPYC).", "CCSD(T) in a triple-zeta basis, and MP2 in a quadruple-zeta one, in the DFT code, 2 runs (5 atoms): 4 to 5 s each on 4 vCPUs (AMD EPYC).", "search for the saddle point, with the learned potential OrbMol-v2 (12 atoms): 119 s on 4 vCPUs (AMD EPYC).", "PBE0-D3(BJ) saddle search and vibrations, in the DFT code (12 atoms): 572 s on 8 vCPUs (AMD EPYC).", "single points in four functionals, with PBE0's charges and bond orders, in the DFT code (12 atoms): 68 s on 8 vCPUs (AMD EPYC)."]}